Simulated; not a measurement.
{"formula": "MgZnO2", "space_group": "P3m1", "property": "vacancy", "of": {"defect": "Zn vacancy", "charge": 0}, "method": {"name": "r²SCAN supercell, relaxed in a fixed cell", "program": "dft", "known_error": "In 25 pure metals the vacancy's energy was 0.3 eV from the measured one on average and up to 1.1 eV off, and five vacancies other than O's in compounds with a gap were 0.2 to 1.1 eV too low; no alloy or metallic compound was checked, and of magnetic compounds only two oxides, whose O vacancies were 0.3 and 0.9 eV too high."}, "notes": ["It is in a supercell of 64 atoms that repeats every 10.0 Å.", "In the compound the chemical potential of Zn is at most its element's, and wherever it is lower, the vacancy costs less by as much.", "Only the neutral defect was calculated, though in a crystal with a gap a charged one may cost less.", "The remaining notes are on the crystal's structure and ground state.", "The gap of an oxide of Zn, Cd, In or tetravalent Sn in r²SCAN is often half the real one."], "caution": "Some of these results are doubtful; see the notes after them.", "structure": {"cell": {"a": 3.261, "c": 5.128}, "sites": [["Mg", "1a", 0, 0, 0], ["Zn", "1b", "1/3", "2/3", 0.4939], ["O", "1a", 0, 0, 0.6131], ["O", "1b", "1/3", "2/3", 0.1078]], "relaxed_in": "r²SCAN", "starting_structure": "a calculated one from the Materials Project"}, "values": {"formation_energy_with_its_atom_put_in_its_element_eV": 6.46, "the_same_with_no_atom_moved_eV": 6.99, "element_as": "hcp Zn (space group P6_3/mmc)", "change_of_net_moment_muB": 2.0}, "ground_state": {"method": "r²SCAN", "program": "dft", "energy_above_hull_meV_per_atom": 53, "magnetic_order": "none"}, "notes_on_the_results": {"notes": ["Relaxing moves the nearest atoms: 4 O by 0.21 to 0.32 Å outwards. The only distance that shortens by 0.4 Å or more, to under 3.6 Å, is O–Zn, from 3.15 to 2.69 Å.", "The crystal's gap in r²SCAN is 2.31 eV, and the vacancy leaves 2.0 empty states about 0.1 eV above the valence band.", "Many real oxides, nitrides and halides trap a hole on one or two anions beside a cation's vacancy, and a functional without exact exchange tends to spread it. So such a vacancy's empty levels may lie much deeper in the gap, and nothing here shows that it is a shallow acceptor.", "A learned potential (PET-OMat) gave DFT its first guess, and found no other low minimum by pushing the atoms around this vacancy. From the undistorted crystal, DFT reached the same energy. Two further starting structures for DFT had a new bond between two of the vacancy's anions. Those gave no clearly lower form. Also relaxed: the same site from a starting structure with bonded anions, 1.17 eV higher (its largest move is O's 0.94 Å, its shortest new contact is O–O at 1.51 Å and its highest filled level lies about 0.5 eV above the valence band); the same site from a starting structure with bonded anions, 1.31 eV higher (its largest move is O's 1.27 Å and its shortest new contact is O–O at 1.54 Å)."]}, "run_times": {"this_property": ["The learned potential PET-OMat, relaxations of a supercell with a vacancy (63 atoms, 1 defect position): 38 s on 16 vCPUs (AMD EPYC).", "r²SCAN relaxation in a fixed cell, 7 runs (2×2×2 k-mesh): from 24 s (64 atoms, 5 steps) to 49 s (63 atoms, spin-polarised, 5 steps) on 16 vCPUs (AMD EPYC), summing to 4.0 min.", "r²SCAN single point, 14 runs (63 atoms, spin-polarised): from 24 s (2×2×2 k-mesh) to 83 s (3×3×3 k-mesh) on 16 vCPUs (AMD EPYC), summing to 8.1 min.", "r²SCAN single point, 2 runs (4 atoms): 4 s (128 k-points) and 8 s (432 k-points) on 4 vCPUs (AMD EPYC).", "Together these used 3.4 vCPU-hours.", "Its runs, timed or not, include those on the perfect crystal, but not any shared ones behind its element's energy."]}}